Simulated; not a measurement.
{"formula": "LiBrO3", "space_group": "P2_1", "property": "relaxed structure and formation energy", "method": {"name": "r²SCAN+rVV10", "program": "dft", "known_error": "On layered crystals in our tests, it missed measured formation enthalpies by 0.08 eV per atom and volumes by 1.9% on average. Its competing phases and elements may have used any of our builds. Put on one zero, their energies agreed within 0.13 meV per atom in nine of ten, but about one magnetic run in fifty ended in another state."}, "notes": ["A learned potential took the relaxation's first steps, and DFT finished it. No distortion of lower symmetry was looked for, except any that an order of spins or orbitals brings, so the crystal may be unstable against one.", "The hull is built from a list of measured and predicted phases of these elements, in the same method. Most of those were relaxed by a learned potential and then loosely by DFT, which in a few left the potential's cell as it was.", "A label such as O1 counts that element's sites, in the structure's order.", "The formation energy is relative to bcc Li, solid Br₂ and O₂ molecules.", "The gap in r²SCAN+rVV10 is typically 20 to 30% too narrow, by our tests."], "structure": {"cell": {"a": 5.45, "b": 4.971, "c": 5.491, "beta": 96.87}, "sites": [["Li", "2a", 0.1876, 0, 0.5018], ["Br", "2a", 0.2526, 0.5041, 0.153], ["O", "2a", 0.1043, 0.6483, 0.3698], ["O", "2a", 0.1955, 0.1819, 0.1929], ["O", "2a", 0.4536, 0.0556, 0.7534]], "relaxed_in": "r²SCAN+rVV10", "before_relaxation": {"source": "a calculated one from the Alexandria database", "space_group": "P2_1", "cell": {"a": 5.506, "b": 5.252, "c": 5.941, "beta": 97.82}, "sites": [["Li", "2a", 0.184, 0, 0.4962], ["Br", "2a", 0.2485, 0.5041, 0.177], ["O", "2a", 0.1078, 0.6506, 0.3807], ["O", "2a", 0.1856, 0.195, 0.2104], ["O", "2a", 0.4522, 0.0509, 0.7455]]}}, "values": {"formation_energy_eV_per_atom": -0.643, "energy_above_hull_meV_per_atom": 92, "cohesive_energy_eV_per_atom": 2.97, "band_gap_eV": 5.24, "gap_is_direct": false, "least_direct_gap_eV": 5.37, "density_g_per_cm3": 3.03, "volume_Å3_per_atom": 14.77, "magnetic_order": "none", "dimensions_of_bonding": 2, "is_polar": true, "nearest_neighbours_Å": {"Br–O": 1.64, "Li–O": 1.9}, "neighbours": {"Li": "4 O (1 at 1.90, 2 at 1.93 and 1 at 1.96 Å) [LiO₄ tetrahedron, angles 97 to 122°]", "Br": "3 O (1 at 1.64, 1 at 1.65 and 1 at 1.68 Å) [BrO₃ trigonal pyramid]", "O1": "1 Br at 1.68 Å and 2 Li at 1.93 and 1.96 Å", "O2": "1 Br at 1.65 Å and 1 Li at 1.93 Å", "O3": "1 Br at 1.64 Å and 1 Li at 1.90 Å"}, "shortest_distances_of_other_pairs_Å": {"Li–Li": 3.22}, "lowest_mixture_of_other_formulas": [{"formula": "O2", "space_group": "C2/m", "share_of_atoms": 0.6, "formation_energy_eV_per_atom": -0.068, "structure_is_from": "the Materials Project"}, {"formula": "LiBr", "space_group": "Fm-3m", "share_of_atoms": 0.4, "formation_energy_eV_per_atom": -1.736, "structure_is_from": "the Materials Project"}], "energy_above_that_mixture_meV_per_atom": 92}, "measured": ["Measured on LiBrO3 (phase not stated): density 3.62 g/cm³ (298 K, pycnometry).", "Measured on LiBrO3 (phase not stated): formation enthalpy -356.4 kJ/mol, or -0.7388 eV/atom (single crystal, 298 K).", "Measured on LiBrO3 (phase not stated): formation enthalpy -82.93 kcal/mol (298 K).", "Measured on LiBrO3 (phase not stated): formation enthalpy -356.4 kJ/mol (single crystal, 298 K)."], "notes_on_the_results": {"notes": ["Through its 4 O, Li shares corners with 2 Li (Li–O–Li 112°) and 4 Br. Through its 3 O, Br shares corners with 4 Li.", "The strongest bonds, judged by their lengths, form layers, and the shortest contact between those is O–O at 3.00 Å.", "Another structure of this formula, one built by analogy with a form of LiIO₃, in space group P6_3, lies 33 meV per atom below the crystal. That structure has a formation energy of −0.676 eV per atom and 12.5 Å³ per atom, and is listed with 10 atoms in its primitive cell. On its own mesh of k-points, that structure's gap is 5.0 eV in r²SCAN+rVV10.", "No moments survive from a start with parallel spins.", "The band gap is indirect, from a point near k = (0.16, 0, 0.33) to a point near k = (0.17, 0.35, 0.45). The least direct gap lies at a point near k = (0.12, 0, 0.43). Here k is in the reciprocal axes of the conventional cell."]}, "run_times": {"relaxation_and_ground_state": ["The learned potential PET-MAD, first guess at the structure, which DFT may not use (10 atoms): 13 s on 4 vCPUs (Intel Xeon).", "r²SCAN+rVV10 single point (10 atoms, 54 k-points, spin-polarised): 23 s on 4 vCPUs (Intel Xeon).", "r²SCAN+rVV10 relaxation (10 atoms, 54 k-points, 11 steps): 30 s on 4 vCPUs (Intel Xeon).", "r²SCAN+rVV10 relaxation (10 atoms, 250 k-points, 2 steps): 18 s on 16 vCPUs (AMD EPYC).", "r²SCAN+rVV10 single point with band energies (10 atoms, 72 k-points, bands at 135 k-points): 18 s on 16 vCPUs (AMD EPYC).", "r²SCAN+rVV10 single point with band energies, 3 runs (10 atoms, 72 k-points): from 10 s (bands at 10 k-points) to 25 s (bands at 57 k-points) on 4 vCPUs (Intel Xeon), summing to 48 s.", "Together these used 17 vCPU-minutes."]}}